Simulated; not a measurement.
{"formula": "SrY6Te8", "space_group": "Fm-3m", "property": "relaxed structure and formation energy", "method": {"name": "r²SCAN+rVV10", "program": "dft"}, "notes": ["A learned potential took the relaxation's first steps, and DFT finished it. No distortion of lower symmetry was looked for, except any that an order of spins or orbitals brings, so the crystal may be unstable against one.", "The values with spin–orbit coupling rest on a further run, with no atom moved. All the others leave it out.", "The hull is built from a list of measured and predicted phases of these elements, in the same method. Most of those were relaxed by a learned potential and then loosely by DFT, which in a few left the potential's cell as it was.", "In our tests the cohesive energies of 22 transition metals missed by 0.4 eV per atom on average, and a compound carries its elements' errors in proportion.", "The states at the Fermi level are averaged over about 0.1 eV.", "A label such as Te1 counts that element's sites, in the structure's order.", "The formation energy is relative to fcc Sr (ferromagnetic in r²SCAN+rVV10, unlike the real metal; the moments lower that metal by about 8 meV per Sr atom), hcp Y (ferromagnetic in r²SCAN+rVV10, unlike the real metal; the moments lower that metal by about 40 meV per Y atom) and trigonal Te.", "Our list of phases has no other structure of this formula, so none was compared."], "values": {"formation_energy_eV_per_atom": -1.66, "energy_above_hull_meV_per_atom": 42, "cohesive_energy_eV_per_atom": 4.86, "band_gap_eV": 0.0, "states_at_fermi_level_per_eV_per_atom": 0.33, "unenhanced_sommerfeld_coefficient_mJ_per_K2_per_mol_of_atoms": 0.78, "density_g_per_cm3": 5.86, "volume_Å3_per_atom": 31.04, "magnetic_order": "none", "formation_energy_with_spin_orbit_eV_per_atom": -1.651, "band_gap_with_spin_orbit_eV": 0.0, "states_at_fermi_level_with_spin_orbit_per_eV_per_atom": 0.33, "dimensions_of_bonding": 3, "is_polar": false, "nearest_neighbours_Å": {"Y–Te": 3.08, "Sr–Te": 3.23}, "neighbours": {"Sr": "6 Te at 3.23 Å [SrTe₆ octahedron]", "Y": "6 Te at 3.08 Å [YTe₆ octahedron, angles 84 to 96°]", "Te1": "6 Y at 3.08 Å", "Te2": "4 Y at 3.08 Å and 1 Sr at 3.23 Å"}, "lowest_mixture_of_other_formulas": [{"formula": "Y5Te6", "space_group": "C2/m", "share_of_atoms": 0.733, "formation_energy_eV_per_atom": -1.663, "structure_is_from": "Alexandria"}, {"formula": "SrTe", "space_group": "Fm-3m", "share_of_atoms": 0.133, "formation_energy_eV_per_atom": -2.04, "structure_is_from": "the Materials Project"}, {"formula": "YTe", "space_group": "P6_3/mmc", "share_of_atoms": 0.133, "formation_energy_eV_per_atom": -1.578, "structure_is_by_analogy": true}], "energy_above_that_mixture_meV_per_atom": 42}, "structure": {"cell": {"a": 12.303}, "sites": [["Sr", "4a", 0, 0, 0], ["Y", "24d", 0, 0.25, 0.25], ["Te", "8c", 0.25, 0.25, 0.25], ["Te", "24e", 0.2628, 0, 0]], "relaxed_in": "r²SCAN+rVV10", "before_relaxation": {"source": "a calculated one from the Alexandria database", "space_group": "Fm-3m", "cell": {"a": 12.372}, "sites": [["Sr", "4a", 0, 0, 0], ["Y", "24d", 0, 0.25, 0.25], ["Te", "8c", 0.25, 0.25, 0.25], ["Te", "24e", 0.2634, 0, 0]]}}, "notes_on_the_results": {"notes": ["Through its 6 Te, Sr shares edges with 12 Y. Through its 6 Te, Y shares edges with 2 Sr and 8 Y, and corners with 6 Y (Y–Te–Y 174 to 180°).", "The YTe in the mixture lies 35 meV per atom below a measured form, which is in space group Fm-3m (COD 9008769).", "No lower state came from starting with parallel spins."], "on_the_method": {"known_error": "On compounds with a large volume per atom in our tests, it missed measured formation enthalpies by 0.06 eV per atom and volumes by 1.7% on average. Its competing phases and elements may have used any of our builds. Put on one zero, their energies agreed within 0.13 meV per atom in nine of ten, but about one magnetic run in fifty ended in another state."}}, "run_times": {"relaxation_and_ground_state": ["The learned potential PET-MAD, first guess at the structure, which DFT may not use (15 atoms): 22 s on 4 vCPUs (AMD EPYC).", "r²SCAN+rVV10 single point, 5 runs (15 atoms): from 10 s (4×4×4 k-mesh, light settings) to 17 s (6×6×6 k-mesh) on 4 vCPUs (AMD EPYC), summing to 63 s.", "r²SCAN+rVV10 relaxation (15 atoms, 5×5×5 k-mesh, 5 steps): 6 s on 16 vCPUs (AMD EPYC).", "r²SCAN+rVV10 single point with band energies (15 atoms, 5×5×5 k-mesh, bands at 29 k-points): 9 s on 16 vCPUs (AMD EPYC).", "r²SCAN+rVV10 single point with density of states (15 atoms, 4×4×4 k-mesh, 8×8×8 k-mesh for the density of states): 13 s on 16 vCPUs (AMD EPYC).", "r²SCAN+rVV10+SOC single point with density of states (15 atoms, 4×4×4 k-mesh, 8×8×8 k-mesh for the density of states): 29 s on 16 vCPUs (AMD EPYC).", "Together these used 21 vCPU-minutes."]}}